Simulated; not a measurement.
{"formula": "BaRh2Ge2", "space_group": "I4/mmm", "property": "vacancy", "of": {"defect": "Rh vacancy", "charge": 0}, "method": {"name": "r²SCAN supercell, relaxed in a fixed cell", "program": "dft", "known_error": "In 25 pure metals the vacancy's energy was 0.3 eV from the measured one on average and up to 1.1 eV off; no alloy or metallic compound was checked, and of magnetic compounds only two oxides, whose O vacancies were 0.3 and 0.9 eV too high."}, "notes": ["It is in a supercell of 50 atoms that repeats every 9.4 Å.", "In the compound the chemical potential of Rh is at most its element's, and wherever it is lower, the vacancy costs less by as much."], "caution": "The crystal's structure or ground state is in some doubt; see the notes after the results.", "values": {"formation_energy_with_its_atom_put_in_its_element_eV": 1.85, "the_same_with_no_atom_moved_eV": 2.5, "element_as": "fcc Rh (space group Fm-3m)", "change_of_net_moment_muB": 0.0}, "structure": {"cell": {"a": 4.186, "c": 12.213}, "sites": [["Ba", "2a", 0, 0, 0], ["Rh", "4d", 0, 0.5, 0.25], ["Ge", "4e", 0, 0, 0.3513]], "relaxed_in": "r²SCAN", "starting_structure": "a calculated one from the Materials Project"}, "ground_state": {"method": "r²SCAN", "program": "dft", "energy_above_hull_meV_per_atom": 0, "magnetic_order": "none"}, "notes_on_the_results": {"notes": ["Relaxing moves the nearest atoms: 4 Ge by 0.25 Å inwards on average. The distances that shorten by 0.4 Å or more, to under 3.6 Å, are 4 Ge–Ge from 3.86 to 3.38 Å.", "A learned potential (PET-OMat) gave DFT its first guess, and found no other low minimum by pushing the atoms around this vacancy. From the undistorted crystal, DFT reached the same energy.", "The remaining notes are on the crystal's structure and ground state.", "Learned potentials relaxed some other structures of this formula and put them higher, and DFT didn't calculate them, so one may still be lower."]}, "run_times": {"this_property": ["The learned potential PET-OMat, relaxations of a supercell with a vacancy (49 atoms, 1 defect position): 31 s on 16 vCPUs (AMD EPYC).", "r²SCAN relaxation in a fixed cell, 3 runs (18 k-points): from 55 s (50 atoms, 4 steps) to 69 s (49 atoms, 6 steps) on 16 vCPUs (AMD EPYC), summing to 3.1 min.", "r²SCAN single point, 7 runs: from 16 s (5 atoms, 1,500 k-points) to 4.2 min (49 atoms, 150 k-points) on 16 vCPUs (AMD EPYC), summing to 11 min.", "r²SCAN single point (5 atoms, 180 k-points): 11 s on 4 vCPUs (AMD EPYC).", "Together these used 3.8 vCPU-hours.", "Its runs, timed or not, include those on the perfect crystal, but not any shared ones behind its element's energy."]}}